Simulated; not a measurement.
{"formula": "IrS4", "space_group": "P2_1/c", "property": "Mössbauer parameters", "of": {"nucleus": "193Ir"}, "method": {"name": "r²SCAN+rVV10", "program": "our DFT code", "known_error": "These runs use's own PAW data, which differ from the ground state's."}, "notes": ["Spin–orbit coupling is left out, which can move the gradients at and beside Ir. In our tests it moved some heavy elements' by next to nothing, and Bi's in Bi₂Se₃ by over half."], "caution": "The crystal's structure or ground state is in some doubt; see the notes after the results.", "structure": {"cell": {"a": 7.002, "b": 4.664, "c": 6.499, "beta": 118.69}, "sites": [["Ir", "2a", 0, 0, 0], ["S", "4e", 0.1947, 0.171, 0.8129], ["S", "4e", 0.2854, 0.6764, 0.1893]], "relaxed_in": "r²SCAN+rVV10", "starting_structure": "a calculated one from the Alexandria database"}, "values": {"sites": {"Ir": {"isomer_shift_mm_per_s": -0.34, "quadrupole_splitting_mm_per_s": -1.92, "Vzz_1e21_V_per_m2": -11.5, "asymmetry": 0.7, "Vzz_axis": "towards a neighbouring S"}}}, "ground_state": {"method": "r²SCAN+rVV10", "program": "our DFT code", "energy_above_hull_meV_per_atom": 57, "magnetic_order": "none"}, "repeats": [{"of": "a Mössbauer calculation", "report": ["Mössbauer parameters of ¹⁹³Ir, by VASP in r²SCAN+rVV10, for the crystal at rest and without moments. Every atom is held where it was in our DFT code's calculation of the quadrupole splitting.", "Ir: quadrupole splitting −2.08 mm/s, from Vzz = −12.4 towards a neighbouring S and η = 0.74.", "Vzz is in 10²¹ V/m², and the splitting is for Q = +751 mb.", "Spin–orbit coupling is left out, which can move the gradients at and beside Ir.", "By ABINIT in r²SCAN, with every atom held where it was in our DFT code's calculation, the isomer shift of ¹⁹³Ir is −0.34 mm/s at Ir. ABINIT freezes the core electrons, so it has a straight-line calibration of its own, which misses 7 measured sites by 0.18 mm/s on average.", "ABINIT's shift is for our DFT code's structure, and comes from a line of its own, fitted to nearly the same measured crystals. It leaves out the dispersion correction. The number of sites follows from the structure, which the repeat holds, so it isn't checked.", "In our repeats of about 150 crystals, VASP's gradients of over 10²¹ V/m² at Os to Hg differed in size from those of our DFT code by a median 19%, and were the larger four times in five."]}], "notes_on_the_results": {"notes": ["The parameters are for atoms at rest. Velocities are for the γ ray of 73 keV. The splitting has the sign of eQVzz, for the ground level's tabulated quadrupole moment Q of +751 mb (Stone, IAEA, INDC(NDS)-0833, 2021).", "By Löwdin's projections in our DFT code, Ir's d orbitals hold 7.81 electrons, and dxy + dx²−y² − (dxz + dyz)/2 − dz² is +0.02, with z along the axis of Vzz. These counts move charge from anions to cations, so they compare only between sites with like neighbours, and to about 0.03 electron. A positive imbalance makes Vzz more positive, but uneven p orbitals, which aren't counted, often outweigh it.", "The isomer shift is against Ir metal, from the density at the nucleus by a straight line that is fitted to the measured shifts of 7 sites. So few sites make the known error itself unsure, and five of them are complex ions, which we calculated in salts of our own choice.", "The remaining notes are on the crystal's structure and ground state.", "The crystal's relaxation moved far from the starting structure."]}, "run_times": {"this_property": ["Our DFT code, r²SCAN+rVV10 single point with electric field gradients (10 atoms, 2,160 k-points): 2.4 min on 4 vCPUs (Intel Xeon).", "Our DFT code, r²SCAN+rVV10 single point with electric field gradients on a coarser k-mesh as a check (10 atoms, 990 k-points): 47 s on 4 vCPUs (Intel Xeon).", "Our DFT code, r²SCAN+rVV10 single point (10 atoms, 504 k-points): 11 s on 16 vCPUs (AMD EPYC).", "Together these used 16 vCPU-minutes."]}}